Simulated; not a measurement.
{"formula": "Ta3B4", "space_group": "Immm", "property": "thermal expansion", "method": {"name": "the quasi-harmonic approximation to first order (Grüneisen's relation), by finite displacements in r²SCAN", "program": "The DFT code for the forces and stresses, with our own scripts for the phonons and their sums", "known_error": "In our test of r²SCAN on 24 metals, mostly elements, the mean coefficient near 300 K was typically 10% from the measured one, and nine in ten were within 27%, while along an axis r²SCAN and PBEsol differed by up to 7 × 10⁻⁶/K in seven metals, and by 17 in a layered one."}, "notes": ["The phonons are frozen waves at 4 special wavevectors, in supercells of up to 14 atoms, with the crystal pulled and pushed by up to 0.8%.", "The modes and the stiffness are kept as at 0 K, so above 300 K a real crystal's coefficient usually rises further than these do.", "The full quasi-harmonic approximation, which lets the crystal soften as it swells and here, as a simplification, takes each frequency as a straight line in the strain, is no surer than the first order.", "The middle third of the modes may mix unlike ones, so its mean frequency may be that of none of them.", "In our test, a finer set of wavevectors typically moved the Grüneisen parameter of a group of modes by under 0.1, but by up to 0.4, and its mean frequency by up to 6%.", "The listed modes are at the volume of 0 K, and their Grüneisen parameters are for pressure from all sides. A single mode's is less sure than a group's, above all at a low frequency.", "In a metal the axes are much less sure than their mean.", "Left out are defects, melting and other changes of phase, and any anharmonicity beyond the modes' shift with strain.", "A mean coefficient is over the directions, and at one temperature unless a range is named. The bulk moduli are Reuss's bound. Those at 0 and 300 K are the static lattice's at those temperatures' volumes, so they have only the softening that comes from swelling. The modes are grouped by frequency, and their Grüneisen parameters are weighted by heat capacity. Those, the thermal pressures and any compliances are at the volume of 0 K with zero-point motion, and the mean coefficient is the thermal pressure over three times the modulus there.", "Wavevectors q are in the reciprocal axes of the conventional cell.", "The values leave out spin–orbit coupling."], "structure": {"cell": {"a": 3.134, "b": 3.285, "c": 14.01}, "sites": [["Ta", "2a", 0, 0, 0], ["Ta", "4j", 0.5, 0, 0.1852], ["B", "4i", 0, 0, 0.4358], ["B", "4j", 0.5, 0, 0.3666]], "relaxed_in": "r²SCAN", "starting_structure": "a calculated one from the Materials Project"}, "values": {"mean_linear_expansion_at_300_K_1e-6_per_K": 5.2, "expansion_by_axis_at_300_K_1e-6_per_K": {"a": 3.6, "b": 6.9, "c": 5.2}, "thermal_pressure_by_axis_at_300_K_MPa_per_K": {"a": 4.2, "b": 5.1, "c": 4.9}, "compliances_at_0_K_per_TPa": {"S11": 1.97, "S22": 2.38, "S33": 1.94, "S12": -0.6, "S13": -0.3, "S23": -0.59}, "mean_linear_expansion_by_temperature_1e-6_per_K": {"100 K": 2.2, "200 K": 4.0, "300 K": 5.2, "400 K": 6.0, "500 K": 6.4, "700 K": 6.8, "1000 K": 7.1, "1300 K": 7.2}, "mean_linear_expansion_from_300_to_1000_K_1e-6_per_K": 6.6, "fully_quasi_harmonic_expansion_at_300_K_1e-6_per_K": 5.4, "mean_gruneisen_parameter_at_300_K": 1.66, "mean_frequency_by_third_of_the_modes_cm-1": {"lowest": 152, "middle": 422, "highest": 661}, "gruneisen_parameter_by_third_of_the_modes": {"lowest": 1.8, "middle": 1.6, "highest": 1.5}, "part_of_mean_expansion_by_third_of_the_modes_1e-6_per_K": {"lowest": 2.5, "middle": 1.7, "highest": 1.0}, "thermal_pressure_at_300_K_MPa_per_K": 4.7, "zero_point_swelling_percent_of_volume": 0.61, "volume_at_300_K_Å3_per_atom": 10.39, "density_at_300_K_g_per_cm3": 13.38, "static_bulk_modulus_GPa": 307, "bulk_modulus_at_0_K_GPa": 301, "bulk_modulus_at_300_K_GPa": 298, "heat_capacity_at_constant_pressure_at_300_K_J_per_K_mol_atoms": 18.0, "specific_heat_at_300_K_J_per_g_K": 0.215, "electrons_part_of_heat_capacity_J_per_K_mol_atoms": 0.2, "calculated_wavevectors": [{"at": "q = (0, 0, 1)", "percent_of_zone": 25.0, "modes_as_cm-1_and_gruneisen_parameter": [[89, 1.4], [91, 1.5], [93, 1.5], [100, 1.5], [135, 1.5], [138, 1.8], [162, 1.8], [169, 1.9], [203, 1.9], [447, 1.69], [462, 1.77], [502, 1.32], [529, 1.74], [533, 1.64], [549, 1.55], [551, 1.54], [575, 1.52], [641, 1.33], [673, 1.87], [688, 1.76], [767, 1.57]]}, {"at": "q = (0, 1/2, 1/2)", "percent_of_zone": 25.0, "modes_as_cm-1_and_gruneisen_parameter": [[144, 2.0], [144, 2.5], [155, 1.7], [163, 1.5], [163, 1.6], [174, 1.63], [178, 1.61], [182, 1.85], [191, 1.84], [452, 1.76], [457, 1.55], [479, 1.37], [482, 1.89], [597, 1.51], [605, 1.42], [635, 1.26], [638, 1.21], [657, 1.28], [680, 1.79], [697, 1.77], [749, 1.61]]}, {"at": "q = (1/2, 0, 1/2)", "percent_of_zone": 25.0, "modes_as_cm-1_and_gruneisen_parameter": [[145, 1.8], [149, 2.4], [156, 1.7], [163, 1.9], [166, 1.8], [168, 1.5], [189, 1.87], [202, 1.7], [208, 1.74], [495, 1.76], [496, 1.52], [554, 1.59], [558, 1.56], [559, 1.57], [561, 1.43], [563, 1.1], [663, 1.66], [665, 1.44], [679, 1.33], [725, 1.5], [758, 1.7]]}, {"at": "q = (1/2, 1/2, 0)", "percent_of_zone": 25.0, "modes_as_cm-1_and_gruneisen_parameter": [[138, 2.6], [168, 1.7], [176, 1.52], [176, 1.57], [178, 1.7], [182, 1.59], [190, 1.48], [201, 1.64], [202, 1.62], [483, 1.53], [536, 1.14], [538, 1.48], [593, 1.46], [598, 1.42], [608, 1.39], [618, 1.85], [636, 1.21], [653, 1.41], [687, 1.61], [688, 1.42], [758, 1.69]]}]}, "measured": ["Measured: density 13.6 g/cm³ (given as specific gravity).", "Measured: density 13.5 g/cm³ (D7b, orthorhombic).", "Measured: volume 10.30 Å³/atom (diffraction)."], "ground_state": {"method": "r²SCAN", "program": "dft", "energy_above_hull_meV_per_atom": 0, "magnetic_order": "none"}, "notes_on_the_results": {"notes": ["The wavevectors were chosen by the learned potentials PET-OMAD and PET-MAD, which give 6.1 and 6.0 × 10⁻⁶/K for the mean coefficient, on structures that the potentials relaxed and DFT didn't. To judge by them, this set may miss the mean coefficient by 0.1 × 10⁻⁶/K, and an axis by 0.6.", "No mode at these wavevectors has a negative Grüneisen parameter.", "In DFT the crystal has no imaginary mode at the wavevectors that were calculated for these numbers, near the volume that zero-point motion gives it. The electrons are smeared by 0.25 eV, which can hide an instability that comes from states near the Fermi level. The crystal is stable throughout the zone in the learned potentials PET-OMAD, PET-MAD and PET-OMat, on structures that the potentials relaxed and DFT didn't.", "A separate calculation of its harmonic spectrum, by frozen waves, found no imaginary mode at its own wavevectors."]}, "run_times": {"this_property": ["The learned potential PET-OMAD, relaxation, and quasi-harmonic phonons in supercells (7-atom unit cell): 1.7 min on 4 vCPUs (Intel Xeon).", "The learned potential PET-MAD, relaxation, and quasi-harmonic phonons in supercells (7-atom unit cell): 2.5 min on 4 vCPUs (Intel Xeon).", "The learned potential PET-OMat, relaxation, and quasi-harmonic phonons in supercells (7-atom unit cell): 2.0 min on 4 vCPUs (Intel Xeon).", "r²SCAN single point, 22 runs (7 atoms, 1,296 k-points): 14 to 20 s each on 4 vCPUs (AMD EPYC), summing to 6.6 min.", "r²SCAN single point, 156 runs (14 atoms): from 7 s (180 k-points) to 21 s (192 k-points) on 16 vCPUs, summing to 29 min.", "Together these used 8.6 vCPU-hours."]}}